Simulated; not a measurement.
{"material": "amorphous SiO₂/largely crystalline HfO₂ with an oxide layer of Pa", "family": "dipole layers between amorphous silica and largely crystalline hafnia", "design": {"dopant": "Pa", "codopant": null, "share": 50}, "added_cations_1e14_per_cm2": {"Pa": 7.26}, "method": "Learned potentials made this structure. NEP89 quenched the two films, and PET-MAD relaxed them, and then, with every mass set to 25 u, melted the middle of the stack at 5000 K, held it at 3200 K for 4.5 ps, cooled it to 1400 K in 9 ps and then to 100 K, and relaxed it. r²SCAN at 500 eV (PAW, Γ point, dipole correction) then relaxed it for up to 12 steps, towards 0.12 eV/Å. Atoms tagged 0 stayed where the potentials put them, and those tagged 2 moved as one body. The undoped stacks' and crystalline oxides' values were calculated beforehand in the DFT code, with the same PAW files. A threshold shift is the vacuum step of a blank, which is the same stack with a layer of HfO₂, less this stack's.", "check_against_measurements": "This method missed its check: for six elements, differences between mean shifts were 0.32 V off, where 0.25 was allowed and predicting no change gives 0.44. That supports a large change's direction, and not its size. The other quantities are unchecked. No measured shift was compared for Pa.", "limits": "There is no silicon channel, gate metal or fixed charge, and the layer was put at the interface by hand. The potentials have no explicit long-range electrostatics. PET-MAD's energies favour large dipoles more than r²SCAN's do, so it probably exaggerates differences between layers. The slab's free faces can set its gap. The melt's height is fixed by an assumed volume for each oxide, which the added thickness mostly repeats.", "note": "This is one small glass. Its step scatters from glass to glass by 0.6 to 1.2 V, depending on the layer, so only the mean of many is a prediction. A state's shares are as the DFT code divides it among the atoms, and another division would give other shares.", "zero_of_the_shifts": "The blank only adds HfO₂ to HfO₂, which should shift nothing, yet its vacuum step lies 0.26 ± 0.05 V from that of the stack with no layer, for an unknown cause. So the zero of these shifts is unsure by about that much, and those from the blank were mostly more negative than the measured ones.", "threshold_shift_of_all_cells_V": {"mean": -0.263, "standard_error": 0.056, "cells": 127, "mean_from_the_stack_with_no_layer": 0.001}, "r2SCAN": {"vacuum_step_hafnia_less_silica_eV": -1.947, "slab_gap_eV": 3.302, "highest_filled_state_shares": {"O": 0.8, "Si": 0.0, "Hf": 0.01, "Pa": 0.19}, "lowest_empty_state_shares": {"O": 0.09, "Si": 0.0, "Hf": 0.0, "Pa": 0.91}, "threshold_shift_V": 0.122, "largest_force_left_eV_per_angstrom": 0.054, "dopants": {"Pa": {"effective_coordination_number": 5.29, "oxygen_bond_angstrom": 2.161, "share_of_its_oxygens_on_Si": 0.17, "share_of_its_oxygens_on_Hf": 0.5}}, "Si_O_Si_bridges": 45, "oxygens_on_one_Si": 6, "O_O_bonds": 0}, "structure_from_the_learned_potentials": {"cell_angstrom": [10.5, 10.5, 30.0], "elements": "O Si O O O O O O Si Si O O O Si O O O Si O O Si O O O Si Si O Si Si Si Si O O O O O O Si Si O Si O Si O O O O O Si Si O O O Si O O O Si O O Si O Si O O Si Si O O O O O Hf O O O Hf O O O O O O O O O Hf O Hf O O O O O O O Hf O O O O O Hf O Hf O O O Hf O Hf Hf Hf O O O Hf O Hf Hf O O O Hf Hf O Hf O Hf O O Hf O O O Hf O Hf Hf Hf O Hf O O O O Pa Pa O O Pa O O O O Pa O O O O Pa O O O O O O O Pa Pa Pa O", "tags": "1100001100011111010100011011000110001000100101011100010010010101011010002121112222112222121221221112211112122222121211112112212221221111121221111111111111111111111111111111", "positions_angstrom": [[1.297, 4.724, 11.355], [0.704, 1.253, 9.405], [7.84, 9.416, 5.811], [8.157, 5.403, 7.6], [1.144, 0.239, 6.058], [3.814, 4.537, 5.798], [7.121, 8.835, 10.34], [6.692, 0.875, 9.871], [5.002, 1.686, 6.333], [2.759, 5.348, 6.761], [5.724, 2.92, 5.588], [2.456, 3.627, 14.414], [4.643, 9.642, 10.2], [4.353, 9.06, 11.702], [6.685, 6.884, 12.077], [3.026, 8.894, 15.597], [7.448, 3.324, 9.109], [10.423, 3.962, 10.928], [1.737, 1.59, 8.18], [3.066, 9.772, 12.325], [8.158, 5.497, 5.973], [0.932, 2.723, 5.86], [3.029, 6.828, 6.18], [9.431, 4.845, 9.962], [10.031, 8.434, 11.933], [9.995, 9.21, 8.863], [9.959, 8.54, 10.326], [2.917, 2.197, 13.735], [6.322, 9.556, 6.377], [4.019, 7.942, 6.795], [8.679, 4.283, 8.651], [5.393, 5.745, 10.092], [10.407, 7.005, 12.501], [1.177, 5.092, 6.66], [6.14, 9.698, 7.995], [0.122, 8.522, 5.815], [8.518, 8.826, 12.544], [4.744, 5.787, 8.657], [5.435, 4.437, 6.042], [9.903, 0.354, 8.913], [5.254, 6.242, 11.63], [5.652, 0.36, 5.717], [0.051, 3.935, 6.438], [4.057, 7.728, 18.961], [9.838, 3.474, 7.832], [5.362, 2.974, 10.538], [8.956, 8.503, 7.851], [1.532, 0.348, 10.471], [1.692, 0.093, 12.057], [6.198, 2.31, 9.298], [4.578, 7.365, 8.232], [5.369, 8.294, 5.963], [9.338, 4.465, 5.484], [7.044, 8.463, 11.935], [8.583, 6.984, 5.573], [2.973, 9.179, 6.704], [0.186, 2.536, 10.216], [1.333, 9.26, 6.662], [5.412, 1.902, 7.879], [4.213, 2.429, 12.799], [9.041, 8.372, 6.229], [5.765, 9.308, 12.512], [1.845, 1.586, 6.56], [6.79, 3.142, 12.932], [5.596, 4.886, 7.604], [5.378, 3.326, 12.154], [6.138, 9.884, 9.58], [3.397, 1.702, 6.151], [0.451, 9.641, 12.559], [3.217, 5.222, 8.344], [0.969, 8.95, 8.218], [6.674, 5.241, 5.343], [6.402, 7.772, 24.23], [5.15, 9.893, 16.865], [10.359, 6.034, 24.604], [1.588, 4.319, 19.107], [2.883, 2.658, 19.068], [6.542, 2.538, 20.69], [2.301, 9.53, 24.651], [5.106, 9.521, 24.6], [2.619, 4.274, 22.827], [10.4, 4.286, 22.64], [9.295, 0.778, 18.987], [1.168, 2.345, 17.52], [2.301, 6.024, 24.645], [7.875, 0.776, 22.839], [6.401, 0.773, 24.227], [7.547, 9.526, 24.657], [0.213, 4.221, 20.615], [10.406, 0.777, 22.644], [6.863, 4.217, 18.832], [10.351, 2.537, 24.594], [2.625, 0.775, 22.836], [3.698, 2.501, 17.14], [5.156, 7.767, 22.642], [7.878, 7.78, 22.846], [7.963, 9.634, 19.179], [1.722, 1.514, 12.832], [9.306, 5.972, 20.877], [5.148, 4.272, 22.634], [2.295, 2.529, 24.646], [1.228, 9.611, 20.564], [5.368, 0.798, 20.472], [3.309, 1.104, 14.829], [10.483, 0.773, 20.585], [10.408, 7.791, 22.651], [5.878, 3.624, 15.592], [7.872, 4.281, 22.834], [3.739, 6.024, 23.117], [7.542, 2.526, 24.645], [8.99, 6.03, 23.13], [1.151, 4.278, 24.224], [0.114, 7.752, 20.505], [5.154, 0.768, 22.639], [9.218, 9.525, 20.996], [5.104, 6.017, 24.596], [2.763, 9.326, 19.323], [9.265, 7.916, 19.018], [5.43, 7.782, 20.527], [2.729, 6.036, 19.284], [5.1, 2.525, 24.593], [4.008, 2.594, 20.866], [7.05, 8.499, 14.816], [1.157, 7.78, 24.234], [1.152, 0.778, 24.228], [9.883, 4.209, 15.006], [3.741, 9.525, 23.122], [7.547, 6.023, 24.655], [8.985, 2.53, 23.12], [2.013, 10.011, 17.62], [10.357, 9.538, 24.615], [3.736, 2.526, 23.116], [6.662, 7.944, 18.828], [4.02, 6.032, 20.962], [9.476, 3.978, 19.053], [7.968, 2.46, 19.117], [4.018, 9.484, 20.996], [6.397, 4.274, 24.222], [3.498, 0.413, 16.62], [8.994, 9.53, 23.134], [2.626, 7.777, 22.839], [5.492, 4.309, 20.478], [4.776, 6.357, 15.833], [6.559, 6.07, 20.582], [1.788, 6.41, 14.602], [2.487, 5.539, 17.132], [0.729, 5.164, 13.424], [1.321, 8.109, 16.058], [7.298, 6.322, 16.891], [1.499, 7.675, 18.868], [0.222, 4.006, 17.095], [4.904, 4.893, 12.436], [4.145, 4.397, 18.909], [8.156, 1.114, 14.604], [7.948, 9.414, 17.099], [7.859, 3.081, 14.861], [9.925, 7.668, 15.452], [0.224, 10.05, 15.573], [4.137, 7.428, 11.711], [6.514, 9.566, 20.704], [8.138, 6.026, 18.782], [9.75, 3.851, 12.415], [10.004, 5.826, 17.401], [3.783, 0.705, 19.05], [1.305, 6.056, 20.804], [8.448, 2.852, 16.931], [6.714, 0.819, 18.892], [1.304, 2.273, 20.425], [6.047, 8.04, 16.612], [8.844, 9.556, 15.102], [4.095, 4.492, 16.194], [9.239, 2.491, 21.011]]}, "structure_after_r2SCAN": {"cell_angstrom": [10.5, 10.5, 30.0], "elements": "O Si O O O O O O Si Si O O O Si O O O Si O O Si O O O Si Si O Si Si Si Si O O O O O O Si Si O Si O Si O O O O O Si Si O O O Si O O O Si O O Si O Si O O Si Si O O O O O Hf O O O Hf O O O O O O O O O Hf O Hf O O O O O O O Hf O O O O O Hf O Hf O O O Hf O Hf Hf Hf O O O Hf O Hf Hf O O O Hf Hf O Hf O Hf O O Hf O O O Hf O Hf Hf Hf O Hf O O O O Pa Pa O O Pa O O O O Pa O O O O Pa O O O O O O O Pa Pa Pa O", "tags": "1100001100011111010100011011000110001000100101011100010010010101011010002121112222112222121221221112211112122222121211112112212221221111121221111111111111111111111111111111", "positions_angstrom": [[1.201, 4.662, 11.515], [0.702, 1.25, 9.405], [7.84, 9.416, 5.811], [8.157, 5.403, 7.6], [1.144, 0.239, 6.058], [3.814, 4.537, 5.798], [7.096, 8.829, 10.312], [6.683, 0.889, 9.883], [5.002, 1.686, 6.333], [2.759, 5.348, 6.761], [5.724, 2.92, 5.588], [2.222, 3.608, 14.318], [4.623, 9.674, 10.167], [4.333, 9.072, 11.652], [6.667, 6.876, 12.073], [2.347, 9.19, 15.174], [7.448, 3.324, 9.109], [10.359, 3.931, 10.952], [1.737, 1.59, 8.18], [3.059, 9.775, 12.299], [8.158, 5.497, 5.973], [0.932, 2.723, 5.86], [3.029, 6.828, 6.18], [9.436, 4.846, 9.956], [9.949, 8.382, 11.923], [9.995, 9.21, 8.863], [9.896, 8.533, 10.322], [2.759, 2.204, 13.64], [6.322, 9.556, 6.377], [4.019, 7.942, 6.795], [8.679, 4.283, 8.651], [5.432, 5.752, 10.07], [10.246, 6.918, 12.448], [1.177, 5.092, 6.66], [6.14, 9.698, 7.995], [0.122, 8.522, 5.815], [8.444, 8.815, 12.57], [4.744, 5.787, 8.657], [5.435, 4.437, 6.042], [9.903, 0.354, 8.913], [5.242, 6.244, 11.593], [5.652, 0.36, 5.717], [0.051, 3.935, 6.438], [3.717, 7.378, 18.956], [9.838, 3.474, 7.832], [5.296, 2.999, 10.458], [8.956, 8.503, 7.851], [1.507, 0.333, 10.48], [1.637, 0.007, 12.052], [6.192, 2.316, 9.279], [4.578, 7.365, 8.232], [5.369, 8.294, 5.963], [9.338, 4.465, 5.484], [6.999, 8.453, 11.889], [8.583, 6.984, 5.573], [2.973, 9.179, 6.704], [0.17, 2.528, 10.224], [1.333, 9.26, 6.662], [5.412, 1.902, 7.879], [3.906, 2.492, 12.548], [9.041, 8.372, 6.229], [5.744, 9.324, 12.469], [1.845, 1.586, 6.56], [6.535, 2.984, 12.931], [5.596, 4.886, 7.604], [5.203, 3.312, 12.062], [6.126, 9.905, 9.567], [3.397, 1.702, 6.151], [0.441, 9.513, 12.535], [3.217, 5.222, 8.344], [0.969, 8.95, 8.218], [6.674, 5.241, 5.343], [6.014, 7.422, 24.242], [4.608, 9.504, 16.83], [9.971, 5.684, 24.616], [1.206, 3.986, 19.176], [2.509, 2.32, 19.068], [6.159, 2.176, 20.766], [1.913, 9.18, 24.663], [4.718, 9.171, 24.612], [2.231, 3.924, 22.839], [10.012, 3.936, 22.653], [8.908, 0.438, 19.011], [0.977, 2.032, 17.517], [1.913, 5.674, 24.657], [7.487, 0.426, 22.852], [6.013, 0.423, 24.239], [7.159, 9.176, 24.669], [-0.18, 3.878, 20.632], [10.018, 0.427, 22.656], [6.489, 3.832, 18.901], [9.963, 2.187, 24.607], [2.237, 0.425, 22.848], [3.534, 2.129, 17.268], [4.768, 7.417, 22.654], [7.49, 7.43, 22.858], [7.588, 9.285, 19.211], [1.557, 1.372, 12.92], [8.939, 5.626, 20.865], [4.76, 3.922, 22.646], [1.907, 2.179, 24.658], [0.86, 9.287, 20.499], [4.973, 0.45, 20.5], [3.385, 1.33, 14.824], [10.114, 0.425, 20.602], [10.02, 7.441, 22.663], [5.606, 3.546, 15.563], [7.484, 3.931, 22.846], [3.351, 5.674, 23.129], [7.154, 2.176, 24.658], [8.602, 5.68, 23.142], [0.763, 3.928, 24.236], [-0.24, 7.438, 20.501], [4.766, 0.418, 22.651], [8.844, 9.189, 21.016], [4.716, 5.667, 24.608], [2.436, 8.991, 19.29], [8.904, 7.599, 19.049], [5.057, 7.426, 20.544], [2.344, 5.693, 19.322], [4.712, 2.175, 24.605], [3.633, 2.289, 20.889], [6.588, 8.209, 14.867], [0.769, 7.43, 24.246], [0.764, 0.428, 24.241], [9.645, 3.993, 15.018], [3.353, 9.175, 23.135], [7.159, 5.673, 24.667], [8.597, 2.18, 23.133], [1.726, 9.661, 17.55], [9.969, 9.188, 24.627], [3.348, 2.176, 23.128], [6.329, 7.557, 18.863], [3.628, 5.689, 20.973], [9.093, 3.625, 19.058], [7.572, 2.115, 19.237], [3.632, 9.094, 21.007], [6.009, 3.924, 24.234], [3.124, 0.182, 16.437], [8.606, 9.18, 23.147], [2.238, 7.427, 22.851], [5.097, 3.958, 20.492], [4.244, 6.11, 16.207], [6.181, 5.708, 20.604], [1.458, 6.431, 14.687], [1.984, 4.863, 17.05], [0.461, 5.123, 13.49], [0.884, 8.117, 15.987], [6.927, 5.974, 16.948], [1.161, 7.331, 18.856], [-0.112, 3.687, 17.122], [4.862, 4.9, 12.382], [3.761, 4.1, 18.904], [7.682, 0.916, 14.659], [7.481, 9.082, 17.12], [7.553, 2.939, 14.852], [9.529, 7.555, 15.309], [-0.33, 9.913, 15.694], [4.137, 7.441, 11.654], [6.132, 9.214, 20.714], [7.775, 5.669, 18.823], [9.579, 3.827, 12.387], [9.616, 5.507, 17.502], [3.369, 0.369, 19.161], [0.935, 5.74, 20.828], [8.178, 2.667, 16.833], [6.331, 0.492, 18.931], [0.906, 1.927, 20.437], [5.645, 7.662, 16.684], [8.3, 9.37, 15.122], [3.731, 4.077, 16.241], [8.842, 2.149, 21.027]]}, "run_times": ["melt and quench of 2 cells with the learned potential PET-MAD, 64 runs (172 atoms): 2,159 to 5,336 s each on 4 vCPUs (AMD EPYC, Intel Xeon).", "r²SCAN relaxation, 128 runs (172 atoms): 265 to 5,356 s each on 16 vCPUs (AMD EPYC, Intel Xeon).", "HSE06 single point, 4 runs (172 atoms): 489 to 1,378 s each on 16 vCPUs (AMD EPYC, Intel Xeon)."]}